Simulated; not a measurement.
{"formula": "ScS", "space_group": "Fm-3m", "property": "lattice thermal conductivity", "of": {"temperature_K": 600}, "method": {"name": "the phonons' Boltzmann equation with three-phonon, four-phonon and isotope scattering but none by electrons, and wave-like tunnelling between branches, on forces from r²SCAN", "program": "The DFT code, phono3py 4.13 and FourPhonon 1.3, with our own scripts for the force constants", "known_error": "In our test on six metals, against the lattice's part in published calculations that have the electrons' scattering, three came within 15% and three were about 2 to 4 times too high, and four carbides and nitrides that we checked for their high values were 4 to 9 times too high."}, "notes": ["The conductivity is a mean over directions, for the perfect lattice as it is at 0 K, whether or not that survives to this temperature.", "The force constants were fitted to the forces in 72 randomly displaced supercells, without the long-range forces of Born charges, which need a gap.", "In r²SCAN the crystal has no gap, or one of under 0.1 eV. Heat that electrons carry, which is most of a good metal's, is left out, and so is their scattering of phonons. In our test, InAs, InSb and black phosphorus, whose calculated gaps are under 0.1 eV, came within 13% of their measured conductivities. Cu, TiC and θ-TaN came within 15% of the lattice's part in published calculations that have that scattering, but W was 4 times as high. Al was about 2 to 3.5 times as high as published even without it.", "The strongest bonds set the cubic forces' share, which says little of a loosely held atom.", "The carriers' medians are weighted by the heat that each mode carries, and that of the free path needn't be the product of the other two. These medians follow whichever modes still carry the heat, so more scattering can raise them.", "Branches are counted from the lowest at each wavevector.", "The phonons' mesh has 9,261 wavevectors, and a listed mode's share of the heat is that of all its equivalent wavevectors together. The modes nearest Γ also stand for the longer waves that the mesh misses, so their shares, and those of the lowest frequencies, depend on the mesh. The four-phonon rates are sampled at random, so the lifetime and share of a mode that is scattered mostly that way can be far off.", "Tunnelling between branches is in the conductivity, and is left out of the shares of the heat and of the medians. Tunnelling isn't calculated again for any figure in grains, with one isotope or without four-phonon scattering.", "The grains' walls are taken to scatter every phonon.", "The heat capacity and the diffusivity too are the vibrations' alone.", "The supercells' electrons are smeared by 0.2 eV, which weakens any anomaly that comes from the Fermi surface.", "Wavevectors q are in the reciprocal axes of the conventional cell.", "The remaining notes are on the crystal's structure and ground state.", "A real form can lie above another if it is made at high pressure or temperature. DFT can also misrank two forms, as r²SCAN puts rutile above anatase, and hcp Co above bcc."], "caution": "Some of these results are doubtful; see the notes after them.", "values": {"conductivity_W_per_m_K": 16, "isotopically_pure_conductivity_W_per_m_K": 16, "conductivity_in_100_nm_grains_W_per_m_K": 8.5, "lattice_thermal_diffusivity_mm2_per_s": 7.2, "isochoric_heat_capacity_MJ_per_m3_K": 2.28, "heat_carriers": {"median_free_path_nm": 110, "median_speed_km_per_s": 4.1, "median_lifetime_ps": 22, "percent_of_heat_capacity_that_carries_half_the_heat": 1.4}, "frequency_below_which_heat_is_carried_cm-1": {"50%": 85, "90%": 125}, "percent_of_heat_by_frequency_cm-1": {"0 to 40": 10, "40 to 60": 8, "60 to 80": 25, "80 to 100": 29, "100 to 120": 16, "120 to 140": 8, "over 140": 4}, "percent_of_heat_by_branch": {"1": 47, "2": 31, "3": 21, "4": 0, "5": 0, "6": 0}, "modes_that_carry_the_most_heat": [{"branch": 3, "at": "q = (1/21, 1/21, 1/21)", "equivalent_wavevectors": 8, "frequency_cm-1": 32, "speed_km_per_s": 6.2, "lifetime_ps": 99, "percent_of_heat": 4.3}, {"branch": 1, "at": "q = (2/7, 4/21, 2/21)", "equivalent_wavevectors": 48, "frequency_cm-1": 84, "speed_km_per_s": 4.4, "lifetime_ps": 33, "percent_of_heat": 2.7}, {"branch": 2, "at": "q = (5/21, 1/7, 1/21)", "equivalent_wavevectors": 48, "frequency_cm-1": 86, "speed_km_per_s": 5.7, "lifetime_ps": 20, "percent_of_heat": 2.6}, {"branch": 1, "at": "q = (1/3, 1/7, 1/21)", "equivalent_wavevectors": 48, "frequency_cm-1": 78, "speed_km_per_s": 3.5, "lifetime_ps": 45, "percent_of_heat": 2.3}, {"branch": 3, "at": "q = (1/7, 1/21, 1/21)", "equivalent_wavevectors": 24, "frequency_cm-1": 75, "speed_km_per_s": 7.6, "lifetime_ps": 18, "percent_of_heat": 2.3}, {"branch": 3, "at": "q = (2/21, 2/21, 2/21)", "equivalent_wavevectors": 8, "frequency_cm-1": 65, "speed_km_per_s": 6.3, "lifetime_ps": 72, "percent_of_heat": 2.3}, {"branch": 3, "at": "q = (1/7, 1/7, 1/21)", "equivalent_wavevectors": 24, "frequency_cm-1": 87, "speed_km_per_s": 6.5, "lifetime_ps": 24, "percent_of_heat": 2.2}, {"branch": 1, "at": "q = (4/21, 4/21, 2/21)", "equivalent_wavevectors": 24, "frequency_cm-1": 72, "speed_km_per_s": 5.0, "lifetime_ps": 39, "percent_of_heat": 2.0}], "heat_capacity_weighted_anharmonic_linewidth_percent_of_frequency": 4.3, "that_linewidth_without_four_phonon_scattering_percent": 2.3, "cubic_forces_at_classical_thermal_displacements_percent_of_harmonic": 26, "four_phonon_percent_of_heat_carrying_phonons_scattering": 52, "tunnelling_percent_of_conductivity": 1}, "structure": {"cell": {"a": 5.209}, "sites": [["Sc", "4a", 0, 0, 0], ["S", "4b", 0.5, 0.5, 0.5]], "relaxed_in": "r²SCAN", "starting_structure": "a calculated one from the Materials Project"}, "ground_state": {"method": "r²SCAN", "program": "dft", "energy_above_hull_meV_per_atom": 16, "magnetic_order": "none"}, "notes_on_the_results": {"notes": ["Its phonons live so long that scattering by electrons, which is left out, may well dominate. So the conductivity may be several times too high, and fall too fast with temperature.", "The conductivity would be 196% higher without four-phonon scattering, and 1% lower in the relaxation-time approximation. The rise without four-phonon scattering is more than those collisions' share suggests, partly since it rests on modes with little other scattering, which are sampled coarsely.", "Our own correction for the longest sound waves, which phono3py's mesh samples poorly, gives 5% of the conductivity.", "At 600 K its phonons are strongly damped. Heat then also shifts their frequencies, which is left out, and can change the value by a third or more.", "A separate calculation of its harmonic spectrum, by frozen waves, found no imaginary mode at its own wavevectors.", "The remaining notes are on the crystal's structure and ground state.", "The crystal lies 16 meV per atom above another structure of this formula, one built by analogy with a form of ScTe, in space group P6_3/mmc."]}, "run_times": {"this_property": ["Drawing of randomly displaced supercells: 1 s on 4 vCPUs (AMD EPYC).", "r²SCAN single point, 72 runs: from 7 s (20 atoms, 49 k-points) to 1.9 min (30 atoms, 120 k-points) on 16 vCPUs, summing to 19 min.", "r²SCAN single point, 4 runs: from 28 s (16 atoms, 56 k-points) to 38 s (18 atoms, 48 k-points) on 4 vCPUs (Intel Xeon), summing to 2.1 min.", "phono3py and FourPhonon, phonon Boltzmann transport with three-phonon scattering and randomly sampled four-phonon processes, after a fit of force constants to given forces (2 atoms, 9,261 three-phonon q-points): 77 s on 16 vCPUs (AMD EPYC).", "Together these used 5.7 vCPU-hours."]}}